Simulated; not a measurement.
{"formula": "TiO", "space_group": "Cm", "property": "magnetic ground state among collinear orders", "method": {"name": "r²SCAN+U (U = 1.4 eV on Ti)", "program": "dft", "known_error": "On oxides and halides with a U in our tests, it told rightly whether a magnet has a net moment or is an antiferromagnet in 158 of 184, missed measured ordered moments by 0.3 μB on average, and gave an order to 10 of 11 that really have none. Its competing phases and elements may have used any of our builds. Put on one zero, their energies agreed within 0.13 meV per atom in nine of ten, but about one magnetic run in fifty ended in another state."}, "notes": ["The moments are spins alone, and a site's is that within a sphere whose radius is about 0.4 of its atom's shortest bond.", "A label such as Ti1 counts that element's sites, in the structure's order.", "A U can give moments to a compound with one d electron that really has none, as it does the metal SrVO₃, and VO₂, whose ions really pair."], "caution": "Some of these results are doubtful; see the notes after them.", "structure": {"cell": {"a": 9.473, "b": 4.211, "c": 8.57, "beta": 116.15}, "sites": [["Ti", "2a", 0, 0, 0], ["Ti", "2a", 0.0023, 0, 0.4845], ["Ti", "2a", 0.2261, 0, 0.3586], ["Ti", "2a", 0.4974, 0, 0.2348], ["Ti", "2a", 0.5133, 0, 0.7491], ["Ti", "2a", 0.7434, 0, 0.6395], ["Ti", "2a", 0.777, 0, 0.1262], ["O", "2a", 0.2552, 0, 0.1277], ["O", "2a", 0.2589, 0, 0.6162], ["O", "2a", 0.4908, 0, 0.4843], ["O", "2a", 0.5209, 0, 1.0055], ["O", "2a", 0.7523, 0, 0.8742], ["O", "2a", 0.7453, 0, 0.3732], ["O", "2a", 0.987, 0, 0.7361]], "relaxed_in": "r²SCAN+U (U = 1.4 eV on Ti)", "starting_structure": "a calculated one from the Open Quantum Materials Database"}, "values": {"magnetic_order": "ferrimagnetic", "kind_of_order_is_decided_in_this_method": true, "net_moment_μB_per_formula_unit": 0.42, "magnetisation_T": 0.22, "site_moments_μB": {"Ti1": -0.8, "Ti2": -0.85, "Ti3": 0.85, "Ti4": 0.07, "Ti5": 0.92, "Ti6": 0.83, "Ti7": 0.84, "O3": 0.05, "O4": 0.03}, "spin_polarisation_at_fermi_level_percent": -9, "list_of_orders": [{"order": "the ground state's order (spins opposed in none of the Ti5–Ti6 pairs at 2.73 Å, all of the Ti1–Ti7 pairs at 2.77 Å, all of the Ti2–Ti7 pairs at 2.87 Å, none of the Ti6–Ti7 pairs at 4.04 Å, all of the Ti1–Ti5 pairs at 4.14 Å and all of the Ti2–Ti5 pairs at 4.35 Å)", "energy_meV_per_magnetic_atom": -72}, {"order": "spins opposed in all of the Ti5–Ti6 pairs at 2.73 Å, all of the Ti1–Ti7 pairs at 2.77 Å, all of the Ti2–Ti7 pairs at 2.87 Å, none of the Ti6–Ti7 pairs at 4.04 Å, none of the Ti1–Ti5 pairs at 4.14 Å and none of the Ti2–Ti5 pairs at 4.35 Å", "energy_meV_per_magnetic_atom": -32}, {"order": "spins opposed in all of the Ti5–Ti6 pairs at 2.73 Å, all of the Ti1–Ti7 pairs at 2.77 Å, all of the Ti2–Ti7 pairs at 2.87 Å, none of the Ti6–Ti7 pairs at 4.04 Å, none of the Ti1–Ti5 pairs at 4.14 Å and all of the Ti2–Ti5 pairs at 4.35 Å", "energy_meV_per_magnetic_atom": -24}, {"order": "spins opposed in all of the Ti5–Ti6 pairs at 2.73 Å, all of the Ti1–Ti7 pairs at 2.77 Å, half of the Ti4–Ti7 pairs at 2.82 Å, none of the Ti2–Ti7 pairs at 2.87 Å, all of the Ti6–Ti7 pairs at 4.04 Å, all of the Ti1–Ti5 pairs at 4.14 Å and all of the Ti2–Ti5 pairs at 4.35 Å", "energy_meV_per_magnetic_atom": -11.9}, {"order": "spins opposed in none of the Ti5–Ti6 pairs at 2.73 Å, none of the Ti1–Ti7 pairs at 2.77 Å, all of the Ti4–Ti7 pairs at 2.82 Å, none of the Ti2–Ti7 pairs at 2.87 Å, none of the Ti6–Ti7 pairs at 4.04 Å, none of the Ti1–Ti5 pairs at 4.14 Å and none of the Ti2–Ti5 pairs at 4.35 Å", "energy_meV_per_magnetic_atom": 0}]}, "ground_state": {"method": "r²SCAN+U", "program": "dft", "energy_above_hull_meV_per_atom": 68}, "notes_on_the_results": {"notes": ["By their coarse meshes of k-points, the list's energies can be several meV off.", "The polarisation is averaged over about 0.1 eV, and is negative since it favours the minority spin.", "Another structure of this formula, one from the Materials Project in space group P-62m, lies 56 meV per atom below the crystal.", "The lowest calculated mixture of competing phases rests on the fitted energy of Ti, with which that metal's compounds are usually off by 0.1 eV for each of its atoms, and seldom by over 0.3. Alloys and other metal-rich compounds of Ti are left out in r²SCAN+U, and one of them might lower the mixture.", "Spins are parallel out to 2.73 Å, and opposed in all of the Ti1–Ti7 pairs at 2.77 Å and in all of the Ti2–Ti3 pairs at 2.77 Å. The pairs that O bridges at over 140° are Ti–O–Ti at 4.04 to 4.55 Å (164 to 176°), all parallel; and Ti–O–Ti at 4.14 Å (179°) and 4.35 Å (179°), all opposed.", "This is the lowest state found from 68 collinear starts. The list's distances and energies, per magnetic atom, are from rougher runs with fewer k-points, on one structure close to the final one. With the two compared states relaxed and with the full k-points, this state lies 32 meV per magnetic atom below the state that parallel spins led to. Some spins of a parallel start turned over by themselves, so there is no relaxed parallel state to compare with. The list leaves out further states, from −5.4 up. The atoms that count as magnetic here are 6/7 of the Ti.", "The electrons with a U may settle in several states, and this is the lowest that a search found in this cell.", "The crystal comes out as a metal with its U, which suits insulators: a U favours moments, and an order of charges or orbitals that would open a gap can be missed."]}}